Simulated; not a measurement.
{"formula": "Ni6CuGa5", "space_group": "Cmmm", "property": "electric field gradients and quadrupole couplings", "method": {"name": "r²SCAN", "program": "our DFT code", "known_error": "In our tests on 74 crystals, 83 quadrupole couplings of various elements lay typically 10% from the measured ones, and within 25% four times in five, though small ones can be far off."}, "notes": ["The gradients are for atoms at rest. Vzz is the tensor's principal value of largest size. A coupling is the size of eQVzz/h, for the isotope's tabulated quadrupole moment Q (Stone, IAEA, INDC(NDS)-0833, 2021). A site's number counts its element's sites in the structure's order."], "caution": "Some of these results are doubtful; see the notes after them.", "structure": {"cell": {"a": 3.975, "b": 11.965, "c": 5.926}, "sites": [["Ni", "4k", 0, 0, 0.2646], ["Ni", "8n", 0, 0.3297, 0.2459], ["Cu", "2b", 0.5, 0, 0], ["Ga", "2c", 0.5, 0, 0.5], ["Ga", "4i", 0, 0.1574, 0], ["Ga", "4j", 0, 0.1684, 0.5]], "relaxed_in": "r²SCAN", "starting_structure": "a calculated one from the Alexandria database"}, "values": {"sites": {"Ni1": {"Vzz_1e21_V_per_m2": -1.44, "asymmetry": 0.95, "isotope": "61Ni", "quadrupole_coupling_size_MHz": 5.65, "highest_NQR_line_MHz": 3.22}, "Ni2": {"Vzz_1e21_V_per_m2": -1.51, "asymmetry": 0.67, "isotope": "61Ni", "quadrupole_coupling_size_MHz": 5.92, "highest_NQR_line_MHz": 3.17}, "Cu": {"Vzz_1e21_V_per_m2": 0.96, "asymmetry": 0.41, "Vzz_axis": "along a", "isotope": "63Cu", "quadrupole_coupling_size_MHz": 5.11, "highest_NQR_line_MHz": 2.62}, "Ga1": {"Vzz_1e21_V_per_m2": 3.76, "asymmetry": 0.1, "isotope": "69Ga", "quadrupole_coupling_size_MHz": 15.5, "highest_NQR_line_MHz": 7.78}, "Ga2": {"Vzz_1e21_V_per_m2": -1.39, "asymmetry": 0.01, "isotope": "69Ga", "quadrupole_coupling_size_MHz": 5.74, "highest_NQR_line_MHz": 2.87}, "Ga3": {"Vzz_1e21_V_per_m2": 1.35, "asymmetry": 0.45, "isotope": "69Ga", "quadrupole_coupling_size_MHz": 5.58, "highest_NQR_line_MHz": 2.88}}}, "ground_state": {"method": "r²SCAN", "program": "our DFT code", "energy_above_hull_meV_per_atom": 26, "magnetic_order": "none"}, "notes_on_the_results": {"notes": ["By Löwdin's projections, Cu's d orbitals hold 9.73 electrons, and dxy + dx²−y² − (dxz + dyz)/2 − dz² is +0.01, with z along the axis of Vzz. These counts move charge from anions to cations, so they compare only between sites with like neighbours, and to about 0.03 electron. A positive imbalance makes Vzz more positive, but uneven p orbitals, which aren't counted, often outweigh it.", "The gradient at Ni1 and Ni2 is less sure than the known error says. In our repeats of gradients over 0.3 × 10²¹ V/m² that passed our other checks, our DFT code's and VASP's sizes differed by over a quarter at 17 of 48 sites of Ni and 12 of 44 of Ir, against 4% of all others.", "At Ni1, Ni2, Ga1, Ga2 and Ga3, a coarser mesh of k-points may change the gradient by up to a quarter, or by 0.04 × 10²¹ V/m² where it is small.", "Where the asymmetry is near 1, Vzz's sign and axis say little."]}, "run_times": {"this_property": ["Our DFT code, r²SCAN single point with electric field gradients (12 atoms, 1,344 k-points): 30 s on 16 vCPUs (AMD EPYC).", "Our DFT code, r²SCAN single point with electric field gradients (12 atoms, 648 k-points): 45 s on 4 vCPUs (AMD EPYC).", "Our DFT code, r²SCAN single point (12 atoms, 600 k-points): 67 s on 4 vCPUs (AMD EPYC).", "Together these used 15 vCPU-minutes."]}}